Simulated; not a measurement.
{"formula": "CsPbBiCl6", "space_group": "P312", "property": "refractive index and optical absorption", "method": {"name": "r²SCAN with spin–orbit coupling, by independent particles, with the shift that would give HSE06's gap without the coupling, and without excitons, local fields or phonons", "program": "dft", "known_error": "In our tests it missed 15 measured gaps of compounds of Tl, Pb or Bi by 0.4 eV on average, mostly too low, and eight refractive indices were 4% too high."}, "notes": ["Each transition is smeared by 0.1 eV, which limits how well an onset is placed.", "In our tests on five halides of Tl or Pb, HSE06's gap with the coupling was 0.4 to 1.0 eV narrower than the measured one.", "The remaining notes are on the crystal's structure and ground state.", "Without spin–orbit coupling, the gap in r²SCAN+rVV10 of a compound of Pb, Bi or Po can be far wider than the real one, as it is in PbTe and Bi₂Te₃.", "With spin–orbit coupling a gap in r²SCAN+rVV10 is usually too narrow, so it needn't be nearer the real one than the gap without."], "values": {"refractive_index_at_long_wavelengths": 1.87, "electronic_permittivity": 3.48, "refractive_index_at_589_nm": 1.94, "refractive_index_at_589_nm_by_polarisation": {"across c": 1.95, "along c": 1.92}, "birefringence_at_long_wavelengths": 0.02, "birefringence_at_589_nm": 0.025, "abbe_number": 15, "onset_of_direct_absorption_at_1_per_μm_eV": 3.67, "onset_above_band_gap_eV": 0.12, "onset_of_direct_absorption_at_10_per_μm_eV": 3.85, "direct_absorption_at_589_nm_per_μm": 0, "efficiency_of_an_ideal_solar_cell_0.5_μm_thick_by_direct_absorption_percent": 0.7}, "structure": {"cell": {"a": 7.367, "c": 7.149}, "sites": [["Cs", "1a", 0, 0, 0], ["Pb", "1d", "1/3", "2/3", 0.5], ["Bi", "1f", "2/3", "1/3", 0.5], ["Cl", "6l", 0.3898, 0.0172, 0.7251]], "relaxed_in": "r²SCAN+rVV10", "starting_structure": "a calculated one from the Alexandria database"}, "ground_state": {"method": "r²SCAN+rVV10", "program": "dft", "energy_above_hull_meV_per_atom": 67, "magnetic_order": "none"}, "notes_on_the_results": {"notes": ["Every transition is moved up by 0.50 eV, which without the coupling would make the least direct gap 4.47 eV, as in HSE06. The coupling narrows r²SCAN's least direct gap by 0.92 eV, to 3.06 eV, which the shift makes 3.56 eV. It narrows r²SCAN's band gap by 0.92 eV, and the same change turns the 4.47 eV in HSE06 into 3.55 eV.", "Up to 11 eV, the mean ε₂, smoothed by 0.1 eV, has 5 peaks, of which the lowest in energy and the most prominent are 3.1 at 4.0 eV, 3.6 at 5.2 eV, 4.9 at 5.9 eV and 4.2 at 6.8 eV.", "Without the coupling, by the same functional and shift, absorption would reach 1 per μm at 4.70 eV, which is 0.23 eV above its band gap of 4.47 eV; the index at 589 nm would be 1.88; the Abbe number would be 21.4; a film's efficiency would be 0.0%."]}, "run_times": {"this_property": ["r²SCAN single point, 2 runs (9 atoms): 8 s (36 k-points) and 12 s (150 k-points) on 4 vCPUs (AMD EPYC).", "r²SCAN single point with band energies, 2 runs (9 atoms, 36 k-points): 11 s (bands at 12 k-points) and 25 s (bands at 34 k-points) on 4 vCPUs.", "HSE06 single point with band energies (9 atoms, 3×3×3 k-mesh, bands at 5 k-points): 21 s on 16 vCPUs (AMD EPYC).", "r²SCAN+SOC single point with band energies (9 atoms, 36 k-points, with a search for the band edges over many further k-points): 8 s on 16 vCPUs (Intel Xeon).", "r²SCAN+SOC single point with independent-particle optics (9 atoms, 4×4×4 k-mesh, 16×16×16 k-mesh for the optics, 194 bands): 15 min on 16 vCPUs (Intel Xeon).", "r²SCAN single point with independent-particle optics (9 atoms, 4×4×4 k-mesh, 16×16×16 k-mesh for the optics, 97 bands): 70 s on 16 vCPUs (AMD EPYC).", "r²SCAN single point with independent-particle optics (9 atoms, 4×4×4 k-mesh, 97 bands, k·p interpolation between the k-points): 27 s on 4 vCPUs (AMD EPYC).", "Together these used 4.6 vCPU-hours."]}}